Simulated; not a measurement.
{"formula": "TcOF2", "space_group": "Pnna", "property": "Bader charges", "method": {"name": "r²SCAN, with Bader's analysis of the density", "program": "our DFT code", "known_error": "In our tests on over 100 crystals, our DFT code's and VASP's mean charges of an element differed by 0.01 e in the median, and by about 0.3 e at most, in perchlorates, where our DFT code's match a calculation with all the electrons."}, "notes": ["A Bader charge is not an oxidation state: in a salt it's usually smaller, and in an alloy it also counts how the atoms share the space.", "Our own script averages the atoms' charges, and gives any maximum of the density on a bond between two like atoms of a non-metal or metalloid to those atoms.", "The remaining notes are on the crystal's structure and ground state.", "r²SCAN can choose the wrong magnetic order, or give one to a crystal that really has none."], "caution": "The crystal's structure or ground state is in some doubt; see the notes after the results.", "structure": {"cell": {"a": 5.384, "b": 4.898, "c": 8.553}, "sites": [["Tc", "4c", 0.25, 0, 0.1053], ["O", "4d", 0.1375, 0.25, 0.25], ["F", "8e", 0.0696, 0.2053, 0.9222]], "relaxed_in": "r²SCAN", "starting_structure": "a calculated one from the Alexandria database"}, "values": {"mean_charges_e": {"Tc": 2.22, "O": -0.9, "F": -0.66}, "mean_basin_volumes_Å3": {"Tc": 11.1, "O": 15.0, "F": 14.8}}, "ground_state": {"method": "r²SCAN", "program": "our DFT code", "energy_above_hull_meV_per_atom": 76, "magnetic_order": "antiferromagnetic"}, "notes_on_the_results": {"notes": ["The remaining notes are on the crystal's structure and ground state.", "The crystal lies 76 meV per atom above another structure of this formula, one from our own calculations in space group Cc.", "Without a U, the gap in r²SCAN of a compound with moments on an open d shell can be several times too narrow."]}, "run_times": {"this_property": ["Our DFT code, r²SCAN single point with Bader charges (16 atoms, 180 k-points, spin-polarised): 53 s on 16 vCPUs (Intel Xeon)."]}}